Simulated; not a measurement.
{"formula": "K4Ti4OBr12", "space_group": "C2/m", "property": "band gap", "method": {"name": "HSE06, without phonons or spin–orbit coupling", "program": "dft", "known_error": "In our tests on seven magnetic oxides of Ti or V, HSE06's gap was 0.9 to 2.2 eV wider than the measured one."}, "notes": ["HSE06 can hold up moments and open a false gap in a compound that is really a metal, as many with one d electron or a mixed valence are.", "Coordinates of k are in the reciprocal axes of the conventional cell.", "The remaining notes are on the crystal's structure and ground state.", "The crystal's structure is within 0.1 Å of space group I4/m.", "r²SCAN+U+rVV10 can choose the wrong magnetic order, or give one to a crystal that really has none.", "A U can give moments to a compound with one d electron that really has none, as it does the metal SrVO₃, and VO₂, whose ions really pair."], "values": {"band_gap_eV": 1.95, "gap_type": "indirect, but nearly direct", "valence_top_at": "zone-boundary point k = (1, 0, 0)", "conduction_bottom_at": "zone-boundary point k = (1, 0, −0.5)", "least_direct_gap_eV": 1.97, "least_direct_gap_at": "zone-boundary point k = (1, 0, 0)", "sizes_of_the_largest_moments_within_atomic_spheres_μB": {"Ti": 0.94}}, "structure": {"cell": {"a": 18.14, "b": 7.374, "c": 12.804, "beta": 135.04}, "sites": [["K", "4i", 0.1864, 0, 0.7736], ["K", "4i", 0.4151, 0, 0.6001], ["Ti", "4i", 0.0346, 0, 0.1906], ["Ti", "4i", 0.1563, 0, 0.1264], ["O", "2a", 0, 0, 0], ["Br", "4i", 0.0618, 0, 0.419], ["Br", "4i", 0.356, 0, 0.291], ["Br", "8j", 0.1165, 0.2456, 0.9397], ["Br", "8j", 0.1805, 0.2451, 0.2994]], "relaxed_in": "r²SCAN+U+rVV10 (U = 1.4 eV on Ti)", "starting_structure": "a guess, made by putting other elements into another crystal's structure, and relaxing or resizing it with learned potentials"}, "ground_state": {"method": "r²SCAN+U+rVV10", "program": "dft", "energy_above_hull_meV_per_atom": 0, "band_gap_eV": 1.3, "magnetic_order": "antiferromagnetic"}, "notes_on_the_results": {"notes": ["The remaining notes are on the crystal's structure and ground state.", "Against the structure on which the magnetic orders were first compared, the lowest one's relaxation shifts atoms by up to 0.10 Å."]}, "run_times": {"this_property": ["HSE06 single point with band energies (21 atoms, 18 k-points, bands at 5 k-points, spin-polarised): 68 s on 32 vCPUs (Intel Xeon)."]}}